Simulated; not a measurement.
{"formula": "Ca2AgAl", "space_group": "P4/mmm", "property": "plasma frequency and Fermi velocity", "method": {"name": "r²SCAN", "program": "The DFT code and BoltzTraP2 26.3.1", "known_error": "In our tests on 28 metals, its plasma frequencies missed the measured ones by 13% in the median and were mostly too high, most of all in the magnets Fe and FeSn, at 1.7 and 2.6 times the measured."}, "notes": ["BoltzTraP2 interpolated the bands from 476 irreducible k-points. The sums over the Fermi surface are at 300 K, without spin–orbit coupling. The plasma frequency is Drude's, unscreened. All electrons are taken to have one mean free path λ, which isn't calculated. Correlations that make electrons heavier are left out."], "structure": {"cell": {"a": 5.296, "c": 3.629}, "sites": [["Ca", "2e", 0, 0.5, 0.5], ["Ag", "1a", 0, 0, 0], ["Al", "1c", 0.5, 0.5, 0]], "relaxed_in": "r²SCAN", "starting_structure": "a calculated one from the Alexandria database"}, "values": {"plasma_frequency_eV": 5.67, "rms_fermi_velocity_1e5_m_per_s": 7.2, "resistivity_times_mean_free_path_1e-16_ohm_m2": 11.7, "lowest_plasma_frequency_eV": 5.3, "highest_plasma_frequency_eV": 5.84, "resistivity_times_mean_free_path_along_best_axis_1e-16_ohm_m2": 11.4, "resistivity_times_mean_free_path_along_worst_axis_1e-16_ohm_m2": 12.5}, "ground_state": {"method": "r²SCAN", "program": "dft", "energy_above_hull_meV_per_atom": 76, "magnetic_order": "none"}, "notes_on_the_results": {"notes": ["The plasma frequency is 5.84 eV in the ab plane and 5.30 along c, with a root mean square of 5.67. On their own k-mesh, these sums have 0.60 states per eV and atom at the Fermi level.", "The resistivity times λ is 11.4 × 10⁻¹⁶ Ω m² in the ab plane and 12.5 along c, with a harmonic mean of 11.7.", "The remaining notes are on the crystal's structure and ground state.", "The crystal's relaxation began in space group Pmm2 with 4 atoms in the primitive cell, and ended within 0.03 Å of the higher symmetry of space group P4/mmm."]}, "run_times": {"this_property": ["r²SCAN single point with band energies, 5 runs (4 atoms, 432 k-points): from 8 s (bands at 84 k-points) to 20 s (bands at 320 k-points) on 4 vCPUs (Intel Xeon), summing to 73 s.", "BoltzTraP2, band interpolation and Boltzmann transport, 3 runs (4 atoms, 4 bands): from 7 s (84 irreducible k-points) to 8 s (476 irreducible k-points) on 4 vCPUs (AMD EPYC), summing to 23 s.", "Together these used 6.4 vCPU-minutes."]}}